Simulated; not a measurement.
{"formula": "CdNiF5", "space_group": "C2/c", "property": "refractive index and optical absorption", "method": {"name": "r²SCAN+U by independent particles, moved to HSE06's gap, without excitons, local fields, phonons or spin–orbit coupling", "program": "dft", "known_error": "We have no test on magnets, and in our tests on 54 other crystals with direct gaps over 1.2 eV, it missed the refractive index measured below the gap by 3% on average."}, "notes": ["The onsets share the error of HSE06's gap. In our tests on 44 magnetic insulators of 3d metals, HSE06 missed the measured gap, mostly an edge of absorption, by 0.7 eV on average, and was usually too wide.", "The remaining notes are on the crystal's structure and ground state.", "In our tests on five chlorides and bromides, the gap in r²SCAN with a U was up to 1.5 eV too narrow. We have tested no fluoride, whose gap may be several eV too narrow.", "r²SCAN+U can choose the wrong magnetic order, or give one to a crystal that really has none."], "caution": "Some of these results are doubtful; see the notes after them.", "values": {"refractive_index_at_long_wavelengths": 1.68, "electronic_permittivity": 2.83, "refractive_index_at_589_nm": 1.73, "refractive_index_at_589_nm_by_polarisation": {"along c": 1.59, "along b": 1.72, "perpendicular to the bc plane": 1.88}, "birefringence_at_long_wavelengths": 0.24, "birefringence_at_589_nm": 0.29, "abbe_number": 16, "onset_of_direct_absorption_at_1_per_μm_eV": 3.24, "onset_above_band_gap_eV": 0.25, "onset_of_direct_absorption_at_10_per_μm_eV": 4.18, "direct_absorption_at_589_nm_per_μm": 0, "efficiency_of_an_ideal_solar_cell_0.5_μm_thick_by_direct_absorption_percent": 2.2}, "structure": {"cell": {"a": 8.814, "b": 6.155, "c": 7.639, "beta": 116.45}, "sites": [["Cd", "4e", 0, 0.4513, 0.25], ["Ni", "4a", 0, 0, 0], ["F", "4e", 0, 0.0837, 0.25], ["F", "8f", 0.0243, 0.2947, 0.9748], ["F", "8f", 0.2245, 0.0344, 0.6228]], "relaxed_in": "r²SCAN+U (U = 2.4 eV on Ni)", "starting_structure": "a guess, made by putting other elements into another crystal's structure, and relaxing or resizing it with learned potentials"}, "ground_state": {"method": "r²SCAN+U", "program": "dft", "energy_above_hull_meV_per_atom": 13, "magnetic_order": "antiferromagnetic"}, "notes_on_the_results": {"notes": ["Every transition is moved up by 1.74 eV, which makes the least direct gap 3.23 eV, as in HSE06. The band gap in HSE06 is 2.99 eV, and without phonons nothing is absorbed between the two.", "The transition across r²SCAN+U's least direct gap is forbidden or nearly so: its Kane energy 2|p|²/m is under 0.01 eV. No transition at that point up to 3.0 eV higher has a mean Kane energy of 1 eV.", "Some polarisation reaches 1 per μm at 3.23 eV, and at 3.35 eV all of them do, a spread of 0.11 eV. The first polarisation lies at 26° from c and the last at 52° from a, 90° apart.", "Up to 10 eV, the mean ε₂, smoothed by 0.1 eV, has 5 peaks, of which the lowest in energy and the most prominent are 0.47 at 3.6 eV, 3.0 at 4.5 eV, 3.8 at 5.9 eV and 1.3 at 8.5 eV.", "Sunlight (AM1.5G) offers 1.9 mA/cm² above the band gap of 2.99 eV, of which a film 500 nm thick on a mirror, with no reflection at its front, absorbs 0.9 by direct transitions. With only the radiative loss of a perfect absorber with that gap, a film's efficiency would be 2.2%. That is as uncertain as the absorption near the edge.", "The shift exceeds the gap that it corrects, so the strength of the absorption near the edge is uncertain. Where that absorption is strong, the index is uncertain too, even at long wavelengths. In a magnet one shift for all transitions is crude, and those within an ion's own shell, which colour many such crystals, are missing."]}, "run_times": {"this_property": ["HSE06 single point with band energies (28 atoms, 24 k-points, bands at 5 k-points, spin-polarised): 2.1 min on 16 vCPUs (Intel Xeon).", "r²SCAN+U single point with independent-particle optics (28 atoms, 120 k-points, 60-point k-mesh for the optics, 247 bands, k·p interpolation between the k-points, spin-polarised): 2.9 min on 16 vCPUs (Intel Xeon).", "r²SCAN+U single point with independent-particle optics (28 atoms, 120 k-points, 1 k-point for the optics, 56 empty bands, spin-polarised): 4.4 min on 16 vCPUs (Intel Xeon).", "Together these used 2.5 vCPU-hours."]}}